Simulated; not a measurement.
{"formula": "LaRhAl4Si2", "space_group": "P4/mmm", "property": "phonon-limited electrical resistivity", "method": {"name": "Harmonic phonons and their coupling to the electrons by linear response in r²SCAN, without spin–orbit coupling, and then the Boltzmann equation, whose result our own script scales to the converged plasma energy", "program": "our DFT code", "known_error": "In our tests it gave 0.35 to 1.6 times the measured resistivities of 37 compounds, and typically 0.85 times."}, "notes": ["The mesh of phonons stands for a supercell 12 Å wide. The electrons' smearing of 0.4 eV, with which the phonons were calculated, can hide a weak charge-density wave. For the sums over the Fermi surface, the phonons and their coupling were interpolated onto a much denser mesh.", "The resistivity that is given without an axis is the inverse of the conductivity's mean over directions, the mean free path is a mean too, and the plasma energy a root mean square.", "In our tests on 20 superconductors, λ in r²SCAN was typically 1.5 times the value inferred from experiment."], "caution": "Some of these results are doubtful; see the notes after them.", "values": {"resistivity_300K_microohm_cm": 34, "resistivity_by_axis_300K_microohm_cm": {"a": 30, "c": 47}, "resistivity_rise_300K_percent_per_K": 0.38, "resistivity_77K_microohm_cm": 4.6, "resistivity_of_8nm_wire_along_best_of_three_axes_300K_microohm_cm": 51, "current_weighted_mean_free_path_300K_nm": 7.1, "drude_lifetime_300K_fs": 9.8, "electronic_thermal_conductivity_by_wiedemann_franz_300K_W_per_m_K": 21, "plasma_energy_eV": 3.8, "plasma_energy_by_axis_eV": {"a": 4.1, "c": 3.1}, "root_mean_square_fermi_speed_1e6_m_per_s": 0.57, "states_of_both_spins_at_fermi_level_per_eV_per_atom": 0.31, "electron_phonon_coupling_lambda": 0.45, "transport_electron_phonon_coupling": 0.46, "phonon_energy_below_which_half_of_the_transport_coupling_lies_meV": 19, "phonon_energy_below_which_half_of_the_resistivity_at_77K_lies_meV": 13}, "structure": {"cell": {"a": 4.247, "c": 8.045}, "sites": [["La", "1a", 0, 0, 0], ["Rh", "1b", 0, 0, 0.5], ["Al", "4i", 0, 0.5, 0.3339], ["Si", "2h", 0.5, 0.5, 0.144]], "relaxed_in": "r²SCAN", "starting_structure": "a calculated one, made by putting other elements into a structure from the Materials Project or the Crystallography Open Database and relaxing it with the learned potential PET-OMat"}, "ground_state": {"method": "r²SCAN", "program": "our DFT code", "energy_above_hull_meV_per_atom": 0, "magnetic_order": "none"}, "repeats": [{"of": "the Boltzmann equation for a metal", "report": ["Resistivity: VASP repeated it on the same r²SCAN crystal, by moving atoms in a supercell of 128 atoms, 12.0 Å wide, and worked out the matrix elements between 600 points of the Fermi surface. From those, our own solver of the Boltzmann equation gives 34.3 μΩ cm. It is 30.8 in the plane of a and b, and 44.7 along c. By Ziman's formula it rises by 0.382% per K, and falls to 4.7 μΩ cm at 77 K. VASP's bands give a plasma energy of 3.83 eV, and so a lifetime of 9.74 fs. Scaled to that resistivity, our DFT code's mean free path would be 7.04 nm. The wire wasn't repeated. The sample of the Fermi surface leaves its sum uncertain by about 3%.", "VASP took the crystal as our DFT code had relaxed it, so that structure is unchecked. The mean free path is our DFT code's own, scaled by the ratio of the two codes' resistivities. VASP's values come from a supercell of 128 atoms, 12.0 Å wide, with phonons that are interpolated plainly. The repeat's resistivity is from our own solver of the Boltzmann equation, on VASP's matrix elements."], "run_times": {"this_calculation": ["Our DFT code, r²SCAN DFPT electron–phonon coupling with its ground state and Boltzmann resistivity (8 atoms, 216 k-points, 8-point q-mesh, 8,000-point fine k- and q-mesh): 55 min on 16 vCPUs (Intel Xeon)."]}}], "notes_on_the_results": {"notes": ["In μΩ cm, the resistivity is 1207 times the transport coupling, λ_tr, over the square of the plasma energy in eV, times 0.92 for how fully 300 K excites the phonons, and times 0.98 for the rest: the current favours the states that scatter least, and the bands change within kT of the Fermi level. The rise with temperature and the value at 77 K are by Ziman's formula, which at 77 K lay 10 to 80% above the full Boltzmann equation in our tests.", "The wire is a square one along a, the best of three directions at right angles, whose walls scatter every electron diffusely. Wires in other directions may differ: in our two tests on cubic metals, they gave up to 7% more in NiAl, and about twice as much in ReO₃.", "The mean free path isn't scaled to the converged plasma energy, and its convergence with the mesh for the Fermi surface wasn't checked. With an eighth of the points on the mesh for the Fermi surface, the resistivity comes out within 1%, and the wire's differs by under 1%. The full mesh's density of states is within 3% of the converged one. The phonons' own mesh wasn't refined. At q = (0, 0, 0.5), q = (0.5, 0, 0.5) and q = (0.5, 0.5, 0.5) in the reciprocal axes of the cell that is given, where a distortion would double the primitive cell, the phonons are merely interpolated, so an instability there could be missed."]}, "run_times": {"this_property": ["Our DFT code, r²SCAN single point, 2 runs (8 atoms): 5 s (64 k-points) and 10 s (576 k-points) on 4 vCPUs (Intel Xeon).", "Our DFT code, r²SCAN relaxation (8 atoms, 294 k-points, 5 steps): 12 s on 4 vCPUs (Intel Xeon).", "Our DFT code, r²SCAN relaxation (8 atoms, 576 k-points, 4 steps): 11 s on 16 vCPUs (Intel Xeon).", "Our DFT code, r²SCAN DFPT electron–phonon coupling with its ground state, Boltzmann resistivity and Eliashberg equations (8 atoms, 216 k-points, 8-point q-mesh, 8,000-point fine k- and q-mesh): 64 min on 16 vCPUs (Intel Xeon).", "Together these used 17 vCPU-hours."]}}